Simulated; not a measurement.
{"formula": "HfS2", "space_group": "P-3m1", "property": "Seebeck coefficient against doping and temperature", "of": {"carriers": "holes"}, "method": {"name": "Boltzmann equation at a constant relaxation time, on r²SCAN's bands with spin–orbit coupling and without rVV10", "program": "The DFT code and BoltzTraP2 26.3.1"}, "notes": ["Each mass is that of one parabolic band with as many holes and the same conductivity or Seebeck coefficient.", "The values without an axis are for grains of all orientations side by side.", "While one sign of carrier conducts, the coefficient depends on how the relaxation time changes with energy, and not on its length. The second set of values has scattering in proportion to the density of states, which in doped crystals missed measurements by more, nearly always falling short, and sometimes had the wrong sign.", "Doping only moves the Fermi level in the static crystal's bands, which is crude at 10²¹ per cm³. Phonon drag and polarons are left out, and whether the crystal can be so doped or so heated isn't calculated.", "The remaining notes are on the crystal's structure and ground state.", "A crystal with this formula and space group has been made, but this one began from another, predicted structure, and needn't have the same arrangement of atoms.", "The gap in r²SCAN+rVV10 is typically 20 to 30% too narrow, by our tests."], "caution": "Some of these results are doubtful; see the notes after them.", "values": {"net_doping_per_cm3": [1e+18, 1e+19, 1e+20, 1e+21], "seebeck_coefficient_microvolt_per_K": {"300 K": [581, 382, 185, 47], "600 K": [651, 453, 256, 95], "900 K": [686, 504, 308, 136]}, "seebeck_coefficient_with_scattering_by_density_of_states_microvolt_per_K": {"300 K": [576, 377, 175, 19], "600 K": [624, 426, 226, 51], "900 K": [652, 462, 264, 84]}, "seebeck_coefficient_by_axis_microvolt_per_K": {"a": {"300 K": [624, 426, 227, 72], "600 K": [709, 511, 313, 131], "900 K": [721, 563, 365, 174]}, "c": {"300 K": [571, 372, 173, 26], "600 K": [628, 429, 231, 60], "900 K": [665, 469, 271, 93]}}, "conductivity_over_relaxation_time_1e18_per_ohm_m_s": {"300 K": [0.034, 0.34, 3.4, 31], "600 K": [0.033, 0.33, 3.3, 30], "900 K": [0.032, 0.32, 3.2, 30]}, "conductivity_over_relaxation_time_by_axis_1e18_per_ohm_m_s": {"a": {"300 K": [0.0097, 0.098, 1.1, 21], "600 K": [0.014, 0.14, 1.5, 22], "900 K": [0.019, 0.18, 1.9, 24]}, "c": {"300 K": [0.083, 0.83, 8.1, 50], "600 K": [0.071, 0.71, 6.9, 46], "900 K": [0.06, 0.59, 5.7, 42]}}, "undoped_seebeck_coefficient_microvolt_per_K": {"600 K": -164, "900 K": -126}, "undoped_seebeck_coefficient_with_scattering_by_density_of_states_microvolt_per_K": {"600 K": 170, "900 K": 154}, "undoped_seebeck_coefficient_by_axis_microvolt_per_K": {"a": {"600 K": -815, "900 K": -502}, "c": {"600 K": 1026, "900 K": 738}}, "undoped_conductivity_over_relaxation_time_1e18_per_ohm_m_s": {"600 K": 4.6e-05, "900 K": 0.0059}, "undoped_conductivity_over_relaxation_time_by_axis_1e18_per_ohm_m_s": {"a": {"600 K": 4.4e-05, "900 K": 0.0061}, "c": {"600 K": 4.8e-05, "900 K": 0.0054}}, "undoped_carriers_of_each_sign_per_cm3": {"600 K": 620000000000000.0, "900 K": 8.3e+16}, "fermi_level_below_the_valence_band_top_eV": {"300 K": [-0.12, -0.06, 0.01, 0.19], "600 K": [-0.29, -0.17, -0.04, 0.17], "900 K": [-0.47, -0.29, -0.1, 0.15]}, "conductivity_mass_in_electron_masses": {"300 K": [0.82, 0.82, 0.83, 0.91], "600 K": [0.85, 0.85, 0.86, 0.93], "900 K": [0.88, 0.89, 0.89, 0.95]}, "seebeck_mass_in_electron_masses": {"300 K": [2.0, 2.0, 1.8, 1.6], "600 K": [1.7, 1.7, 1.7, 1.7], "900 K": [1.7, 1.7, 1.7, 1.8]}, "highest_power_factor_over_relaxation_time_1e10_W_per_m_K2_s": {"300 K": 12, "600 K": 28, "900 K": 55}, "doping_at_that_power_factor_per_cm3": {"300 K": 1e+20, "600 K": 4e+20, "900 K": 1e+21}, "seebeck_coefficient_at_that_power_factor_microvolt_per_K": {"300 K": 168, "600 K": 140, "900 K": 136}, "gap_of_these_bands_eV": 1.34}, "structure": {"cell": {"a": 3.63, "c": 5.88}, "sites": [["Hf", "1a", 0, 0, 0], ["S", "2d", "1/3", "2/3", 0.2446]], "relaxed_in": "r²SCAN+rVV10", "starting_structure": "a guess, made by putting other elements into another crystal's structure, and relaxing or resizing it with learned potentials"}, "ground_state": {"method": "r²SCAN+rVV10", "program": "dft", "energy_above_hull_meV_per_atom": 0, "magnetic_order": "none"}, "notes_on_the_results": {"notes": ["The undoped crystal's own electrons and holes change the coefficient by 10 μV/K or more up to 10¹⁸ per cm³ at 900 K, and the second set's often at heavier doping and lower temperature too. Those values hang on the gap, and on giving electrons and holes the same relaxation time. r²SCAN usually makes a gap too narrow. HSE06 gives these bands a gap of 1.84 eV.", "The bands have a gap of 1.34 eV, against a gap of 1.34 eV without spin–orbit coupling.", "Within 0.3 eV of their top, the valence bands have maxima at Γ (one valley), at Γ (one valley, 0.09 eV lower) and at Γ (one valley, 0.26 eV lower).", "The sums count the calculated bands' states within 1.2 eV of the band edges, with BoltzTraP2's limit on the Fermi function's argument (fd._FD_XMAX) set to 60. For the second set, our script finds the mean squared velocity at each energy in bins of 0.005 meV, on up to eight randomly shifted k-meshes.", "BoltzTraP2 interpolated the bands from 382 k-points that symmetry leaves distinct, and misses further points near the edges by about 2 meV. As a check, the sums were repeated with those further points in the interpolation, with other random shifts. That changes the given tables of Seebeck coefficients and conductivities by 2% or less, with a coefficient's size taken as at least 86 μV/K and at most 500.", "The undoped values hang on the gap, and the coefficient above all on the assumption that electrons and holes have the same relaxation time. At 600 and 900 K the two sets disagree even in its sign, so the bands alone don't settle it. At 600 and 900 K they hold only for a perfect crystal, since a real one's defects can outnumber so few carriers. At 300 K so few carriers cross the gap that they aren't given.", "The highest power factor is sought among the dopings of 10¹⁷ to 10²¹ per cm³ that give the coefficient the carriers' own sign, and leave the Fermi level within 0.5 eV of the gap. At 900 K it is still rising at one of those limits.", "The remaining notes are on the crystal's structure and ground state.", "The crystal's relaxation began in space group P-3m1 with 9 atoms in the primitive cell, and ended within 0.03 Å of a smaller cell in that group.", "Only estimates put some other structures of this formula higher, so one may still be lower. They rest on stored DFT results in the DFT code's r²SCAN, shifted by a fit to the scale of the DFT code's r²SCAN+rVV10. Only the shift depends on structures that a learned potential relaxed."], "on_the_method": {"known_error": "In our only tests with gaps over 1 eV in r²SCAN, on three oxides and TiCoSb, whose gaps reach 2.2 eV, it fell short of all 14 measured coefficients, typically by a third."}}, "run_times": {"this_property": ["r²SCAN single point, 2 runs (3 atoms): 4 s (196 k-points) and 5 s (700 k-points) on 4 vCPUs (AMD EPYC).", "r²SCAN single point with band energies, 2 runs (3 atoms, 196 k-points): 6 s (bands at 119 k-points) and 6 s (bands at 61 k-points) on 4 vCPUs (AMD EPYC).", "r²SCAN+SOC single point with band energies, 2 runs (3 atoms, 196 k-points): 12 s (bands at 80 k-points) and 14 s (bands at 127 k-points) on 4 vCPUs (AMD EPYC).", "r²SCAN+SOC single point with band energies (3 atoms, 196 k-points, bands at 215 k-points): 10 s on 16 vCPUs (AMD EPYC).", "BoltzTraP2, band interpolation and Boltzmann transport, 2 runs (3 atoms, 5 bands): 14 s (422 irreducible k-points) and 17 s (382 irreducible k-points) on 4 vCPUs (AMD EPYC).", "BoltzTraP2, band interpolation and search for valleys (3 atoms, 5 bands, 382 irreducible k-points): 10 s on 4 vCPUs (AMD EPYC).", "Together these used 8.5 vCPU-minutes."]}}